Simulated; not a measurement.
{"formula": "Ba2TeSe", "space_group": "R-3m", "property": "electric field gradients and quadrupole couplings", "method": {"name": "r²SCAN+rVV10", "program": "dft", "known_error": "In our tests on 74 crystals, 83 quadrupole couplings of various elements lay typically 10% from the measured ones, and within 25% four times in five, though small ones can be far off."}, "notes": ["The gradients are for atoms at rest. Vzz is the tensor's principal value of largest size. A coupling is the size of eQVzz/h, for the isotope's tabulated quadrupole moment Q (Stone, IAEA, INDC(NDS)-0833, 2021).", "Spin–orbit coupling is left out, which can move the gradients at and beside Te. In our tests it moved some heavy elements' by next to nothing, and Bi's in Bi₂Se₃ by over half.", "The remaining notes are on the crystal's structure and ground state.", "The gap in r²SCAN+rVV10 is typically 20 to 30% too narrow, by our tests.", "With spin–orbit coupling a gap in r²SCAN+rVV10 is usually too narrow, so it needn't be nearer the real one than the gap without."], "structure": {"cell": {"a": 4.81, "c": 23.646}, "sites": [["Ba", "6c", 0, 0, 0.2451], ["Te", "3a", 0, 0, 0], ["Se", "3b", 0, 0, 0.5]], "relaxed_in": "r²SCAN+rVV10", "starting_structure": "a calculated one from the Alexandria database"}, "values": {"sites": {"Ba": {"Vzz_1e21_V_per_m2": 0.26, "asymmetry": 0.0, "Vzz_axis": "along c", "isotope": "137Ba", "quadrupole_coupling_size_MHz": 1.5, "highest_NQR_line_MHz": 0.751}, "Te": {"Vzz_1e21_V_per_m2": 2.44, "asymmetry": 0.0}, "Se": {"Vzz_1e21_V_per_m2": -1.25, "asymmetry": 0.0}}}, "ground_state": {"method": "r²SCAN+rVV10", "program": "dft", "energy_above_hull_meV_per_atom": 12, "magnetic_order": "none"}, "run_times": {"this_property": ["r²SCAN+rVV10 single point with electric field gradients (4 atoms, 256 k-points): 8 s on 4 vCPUs (AMD EPYC)."]}}